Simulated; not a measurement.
{"formula": "InSbF4", "space_group": "P2_1/c", "property": "one free layer's structure and bands, and the energy to peel it off the crystal", "method": {"name": "r²SCAN+rVV10, with HSE06 for the gap that is marked so", "program": "dft", "known_error": "In our tests its exfoliation energies lay within the wide scatter of measurements for three crystals and 35% under the one measurement for a fourth, the gaps of 11 monolayers were on average a fifth narrower than tunnelling spectra give on a substrate (which itself narrows them), and the ionisation energies of three dichalcogenides were within 0.15 eV of the usual values on a substrate, so that with the narrow gaps their affinities came out 0.4 to 0.6 eV too large, while wide-gap BN's ionisation energy was 1.5 eV too small. Those tests were all without HSE06."}, "notes": ["Energies are for each Å² that the layer has in the crystal.", "The layer's other figures leave out spin–orbit coupling.", "The layer was relaxed with about 14 Å of vacuum between its images, keeping its symmetry, and wasn't tested for distortions or unstable vibrations. Its cell is converged to about 0.3% by its stress, with any steps made between relaxations in fixed cells.", "The space group and the ground state are the bulk crystal's, as are the sizes of the errors in the later notes, though their warnings about the method hold for the layer too.", "The remaining notes are on the crystal's structure and ground state.", "The gap of a halide in r²SCAN+rVV10 is typically 25 to 35% too narrow, by our tests."], "caution": "Some of these results are doubtful; see the notes after them.", "structure": {"free_layer": {"layer_group_in_its_standard_setting": "p2_111", "cell": {"a": 6.891, "b": 6.535, "gamma": 90.0}, "columns": ["element", "x", "y", "height_Å"], "atoms": [["In", 0.0858, 0.9126, -1.558], ["In", 0.5858, 0.0874, 1.558], ["Sb", 0.6047, 0.607, -0.521], ["Sb", 0.1047, 0.393, 0.521], ["F", 0.1071, 0.3683, -1.382], ["F", 0.6318, 0.9181, -0.49], ["F", 0.3199, 0.6976, -0.368], ["F", 0.9317, 0.6711, -0.101], ["F", 0.4317, 0.3289, 0.101], ["F", 0.8199, 0.3024, 0.368], ["F", 0.1318, 0.0819, 0.49], ["F", 0.6071, 0.6317, 1.382]], "relaxed_in": "r²SCAN+rVV10"}, "bulk_crystal": {"cell": {"a": 7.058, "b": 6.938, "c": 8.638, "beta": 97.13}, "sites": [["In", "4e", 0.1183, 0.19, 0.4168], ["Sb", "4e", 0.3941, 0.6783, 0.3119], ["F", "4e", 0.113, 0.6173, 0.3154], ["F", "4e", 0.285, 0.5589, 0.7619], ["F", "4e", 0.3375, 0.6277, 0.0886], ["F", "4e", 0.3691, 0.1673, 0.7876]], "relaxed_in": "r²SCAN+rVV10", "starting_structure": "a guess, made by putting other elements into another crystal's structure, and relaxing or resizing it with learned potentials"}}, "values": {"exfoliation_energy_meV_per_Å2": 17.2, "exfoliation_energy_meV_per_atom": 70, "exfoliation_energy_without_relaxing_the_layer_meV_per_Å2": 21.4, "layer_band_gap_eV": 4.43, "layer_gap_is_direct": false, "layer_least_direct_gap_eV": 4.54, "layer_valence_top_at": "Γ", "layer_conduction_bottom_at": "S", "layer_band_gap_hse06_eV": 4.94, "layer_band_gap_with_spin_orbit_eV": 4.38, "layer_ionisation_energy_eV": 6.32, "layer_electron_affinity_eV": 1.89, "layer_magnetic_order": "none", "layer_thickness_between_outermost_nuclei_Å": 3.12, "layer_strain_when_freed_percent": {"least": -7.4, "greatest": -0.7}, "layer_spacing_in_the_crystal_Å": 4.29, "shortest_contact_between_layers_Å": 2.82}, "ground_state": {"method": "r²SCAN+rVV10", "program": "dft", "energy_above_hull_meV_per_atom": 171, "magnetic_order": "none"}, "notes_on_the_results": {"notes": ["Where the edges lie is less sure than the gap, since other valleys may come close.", "In HSE06, by the DFT code, at the same positions and without spin–orbit coupling, the layer's gap is 4.94 eV, indirect by 0.11 eV. The crystal's gap in HSE06 is 3.83 eV.", "In the DFT code's r²SCAN+rVV10, the layer's gap is 4.38 eV with spin–orbit coupling and 4.43 eV without.", "The shortest contact between the crystal's layers is Sb–F, which may be partly a chemical bond, unlike those in the van der Waals crystals of our tests."]}, "run_times": {"this_property": ["r²SCAN+rVV10 single point, 11 runs (24 atoms, 4×4×4 k-mesh): 10 to 23 s each on 16 vCPUs (Intel Xeon), summing to 2.7 min.", "r²SCAN+rVV10 single point, 3 runs (12 atoms, cell with vacuum): from 10 s (12 k-points) to 25 s (16 k-points) on 4 vCPUs, summing to 48 s.", "r²SCAN+rVV10 relaxation in a fixed cell, 9 runs (12 atoms, 16 k-points, cell with vacuum): from 10 s (4 steps) to 21 s (8 steps) on 16 vCPUs (Intel Xeon), summing to 2.4 min.", "r²SCAN+rVV10 single point with band energies, 6 runs (12 atoms, 16 k-points, cell with vacuum): from 14 s (bands at 34 k-points) to 20 s (bands at 56 k-points) on 16 vCPUs (Intel Xeon), summing to 1.7 min.", "HSE06 single point with band energies, 2 runs: 21 s (12 atoms, 9 k-points, bands at 2 k-points, cell with vacuum) and 24 s (24 atoms, 18 k-points, bands at 6 k-points) on 16 vCPUs (Intel Xeon).", "r²SCAN+rVV10+SOC single point with band energies (12 atoms, 12 k-points, bands at 14 k-points, cell with vacuum): 25 s on 16 vCPUs (Intel Xeon).", "Together these used 2.2 vCPU-hours."]}}